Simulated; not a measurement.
{"material": "amorphous Ge₂₀S₄₂Te₃₈", "nominal_atomic_percent": {"Ge": 20.0, "S": 42.0, "Te": 38.0}, "how_its_cells_were_made": "A learned potential (a NEP) cooled 6 melts of about 100 atoms (starting temperature 1200 K) at 0.7 K/ps, under 0.3 GPa, and another, PET-MAD, annealed them. VASP, in r²SCAN+rVV10 without spin, then relaxed each glass's atoms and volume at 0 K. The melts were cooled under a load, which was chosen to bring six trial glasses near their measured densities. So fast a quench leaves more disorder than a real glass has, and the composition may really crystallise or unmix.", "caution": "Some of these results are doubtful; see the notes after them.", "cell": "Number 1 of 6. One cell's values scatter about the glass's.", "atoms_in_the_cell": {"Ge": 20, "S": 42, "Te": 38}, "structure": {"method": "A learned potential's quench, last relaxed in r²SCAN+rVV10 by our DFT code.", "cubic_cell_side_angstrom": 14.613, "positions_angstrom": {"Ge": [[13.87, 13.54, 4.0], [10.16, 14.17, 9.81], [14.5, 6.78, 10.61], [12.62, 12.28, 11.16], [13.15, 9.49, 11.98], [0.04, 11.52, 6.68], [4.58, 7.02, 6.79], [3.05, 10.57, 0.71], [1.41, 8.87, 6.23], [11.84, 0.66, 12.7], [1.98, 7.43, 1.46], [10.96, 2.89, 10.24], [13.39, 1.2, 1.42], [1.28, 13.45, 2.02], [1.56, 8.71, 12.96], [13.54, 4.23, 8.4], [0.75, 4.23, 1.67], [3.89, 2.55, 10.45], [2.27, 5.76, 4.36], [1.19, 3.63, 10.8]], "S": [[13.31, 3.4, 1.15], [0.17, 6.1, 8.51], [11.69, 0.27, 0.29], [0.16, 5.13, 12.09], [3.27, 12.7, 1.38], [2.3, 10.8, 13.21], [14.05, 12.22, 2.19], [9.91, 14.38, 12.06], [12.47, 7.75, 10.77], [11.99, 2.83, 12.25], [2.89, 4.33, 9.53], [0.05, 6.37, 1.59], [8.78, 3.12, 10.64], [14.32, 10.91, 10.7], [11.66, 10.98, 12.74], [3.05, 8.39, 7.66], [14.23, 9.45, 7.46], [11.31, 12.32, 9.34], [1.56, 10.86, 5.19], [0.66, 7.23, 4.92], [1.5, 9.54, 1.96], [13.78, 3.54, 6.33], [12.87, 12.63, 5.77], [3.57, 5.15, 6.03], [3.58, 6.68, 2.81], [11.52, 4.76, 9.15], [5.72, 2.98, 11.66], [2.92, 7.33, 14.05], [14.11, 8.56, 13.76], [1.36, 3.8, 3.79], [11.44, 1.15, 8.94], [2.22, 1.99, 11.88], [4.29, 0.87, 9.03], [10.97, 3.79, 4.06], [13.56, 14.18, 11.79], [0.81, 0.59, 0.71], [1.42, 14.08, 4.18], [9.63, 3.25, 5.52], [2.37, 3.88, 0.28], [14.39, 2.51, 9.5], [12.77, 0.8, 3.54], [1.62, 8.22, 10.79]], "Te": [[5.39, 9.58, 1.15], [8.9, 9.22, 10.36], [9.19, 13.97, 2.7], [7.28, 10.55, 8.49], [6.37, 8.3, 5.37], [4.87, 12.12, 6.87], [4.02, 1.74, 0.58], [6.38, 0.11, 14.6], [5.38, 3.75, 1.94], [10.62, 11.64, 3.33], [5.32, 14.48, 3.87], [10.54, 7.65, 2.65], [7.98, 5.05, 5.39], [4.81, 4.93, 12.79], [6.62, 6.88, 12.04], [7.77, 14.15, 5.11], [12.03, 8.91, 4.56], [9.23, 9.97, 1.51], [7.73, 14.24, 8.92], [6.94, 12.03, 1.39], [4.75, 10.35, 4.63], [8.22, 6.38, 7.78], [8.76, 2.95, 14.24], [8.39, 11.0, 12.41], [4.75, 2.24, 5.13], [5.33, 13.92, 12.14], [12.59, 5.24, 5.08], [8.89, 11.18, 6.19], [7.87, 2.73, 2.22], [3.01, 1.4, 7.04], [7.89, 2.4, 8.53], [5.72, 5.85, 8.83], [0.94, 13.24, 8.36], [5.67, 11.19, 12.24], [3.1, 11.7, 8.96], [7.81, 7.06, 14.55], [10.58, 9.04, 6.91], [10.0, 5.4, 14.31]]}}, "density": {"method": "The volume that VASP's r²SCAN+rVV10 gave after the learned potential's quench.", "known_error": "It was about 4% under the measured density in 32 chalcogenide glasses and films.", "g_per_cm3": 4.07}, "thermal_conductivity": {"method": "Calculated by the harmonic theory of Allen and Feldman, in r²SCAN+rVV10 without spin, by our plane-wave PAW DFT code. That relaxed the cell's atoms again at its volume, to 0.003 eV/Å, and found its force constants by perturbation theory, at 300 eV and Γ. They were interpolated to 4×4×4 wavevectors, with the long-ranged forces of the Born charges. A mode's diffusivity sums its couplings to the others by the heat flux, and we gave that sum's delta function a Gaussian's standard deviation of 0.46 meV, which is four spacings of the lower half of the modes. The modes have Bose–Einstein statistics, and the structure is frozen at every temperature. Anharmonicity, the long free paths of sound waves, any electrons' heat and a film's interfaces are left out.", "known_error": "It usually reads low, and it failed its check on changes. For about 35 chalcogenide glasses and films at room temperature, it gave a median of about 0.75 of the measured value, and 0.6 to 1.15 for eight in ten. Most bulk selenides read about 0.7, as did Ge₂Sb₂Te₅, the best-measured film, while one laboratory's films and two Te-rich glasses mostly read high. It followed the changes among bulk Ge–Ga–Se glasses, but among like tellurides it did worse than assuming none. Other temperatures are unchecked, and many such glasses soften or crystallise below 600 K.", "at_300_k_w_per_m_k": 0.136, "along_x_y_and_z_at_300_k_w_per_m_k": [0.107, 0.171, 0.131], "by_temperature_w_per_m_k": {"100 K": 0.117, "150 K": 0.127, "200 K": 0.132, "250 K": 0.135, "300 K": 0.136, "400 K": 0.138, "500 K": 0.139, "600 K": 0.14}}, "dielectric_response": {"method": "Perturbation theory in r²SCAN+rVV10 by our DFT code, on one shifted k-point, with the ions' part from the harmonic modes at Γ. One soft mode can dominate that part in a cell.", "known_error": "These weren't checked against measurements, and defect levels in a quenched cell's gap can inflate them. In 99 chalcogenide cells the electronic constant was a median 6% above that of a method in VASP, and the static one 9%. In this cell, the program warned that the k-points may be too few for this response.", "electronic_dielectric_constant": 8.06, "static_dielectric_constant": 12.5, "mean_born_charges_e": {"Ge": 2.68, "S": -1.43, "Te": 0.17}}, "notes_on_the_results": {"caution": ["Some or all of this glass's cells have partly unmixed, into domains about as wide as a cell. So the values can depend on the cell's size, and needn't be a uniform glass's. "]}, "run_times": ["r²SCAN+rVV10 relaxation, perturbation theory with a field and Allen–Feldman sums in our DFT code (100 atoms): 804 s on 16 vCPUs (AMD EPYC)."]}